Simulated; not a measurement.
{"formula": "Ca3Au7Sn4", "space_group": "Imm2", "property": "electric field gradients and quadrupole couplings", "method": {"name": "r²SCAN", "program": "dft", "known_error": "These runs use's own PAW data, which differ from the ground state's."}, "notes": ["The gradients are for atoms at rest. Vzz is the tensor's principal value of largest size. A coupling is the size of eQVzz/h, for the isotope's tabulated quadrupole moment Q (Stone, IAEA, INDC(NDS)-0833, 2021). A site's number counts its element's sites in the structure's order.", "Spin–orbit coupling is left out, which can move the gradients at and beside Au and Sn. In our tests it moved some heavy elements' by next to nothing, and Bi's in Bi₂Se₃ by over half."], "caution": "Some of these results are doubtful; see the notes after them.", "values": {"sites": {"Ca1": {"Vzz_1e21_V_per_m2": 1.47, "asymmetry": 0.23, "isotope": "43Ca", "quadrupole_coupling_size_MHz": 1.45, "highest_NQR_line_MHz": 0.31}, "Ca2": {"Vzz_1e21_V_per_m2": 1.07, "asymmetry": 0.88, "isotope": "43Ca", "quadrupole_coupling_size_MHz": 1.06, "highest_NQR_line_MHz": 0.208}, "Au1": {"Vzz_1e21_V_per_m2": 11.8, "asymmetry": 0.49, "Vzz_axis": "along b", "isotope": "197Au", "quadrupole_coupling_size_MHz": 156, "highest_NQR_line_MHz": 80.8}, "Au2": {"Vzz_1e21_V_per_m2": -12.5, "asymmetry": 0.76, "Vzz_axis": "along a", "isotope": "197Au", "quadrupole_coupling_size_MHz": 165, "highest_NQR_line_MHz": 90.4}, "Au3": {"Vzz_1e21_V_per_m2": -2.49, "asymmetry": 0.32, "Vzz_axis": "along a", "isotope": "197Au", "quadrupole_coupling_size_MHz": 33.0, "highest_NQR_line_MHz": 16.8}, "Au4": {"Vzz_1e21_V_per_m2": 24.6, "asymmetry": 0.19, "Vzz_axis": "at 79° to its shortest bond (to Sn)", "isotope": "197Au", "quadrupole_coupling_size_MHz": 325, "highest_NQR_line_MHz": 163}, "Au5": {"Vzz_1e21_V_per_m2": 23.1, "asymmetry": 0.26, "Vzz_axis": "at 74° to its shortest bond (to Sn)", "isotope": "197Au", "quadrupole_coupling_size_MHz": 305, "highest_NQR_line_MHz": 154}, "Sn1": {"Vzz_1e21_V_per_m2": 10.9, "asymmetry": 0.7}, "Sn2": {"Vzz_1e21_V_per_m2": -4.94, "asymmetry": 0.89}}}, "structure": {"cell": {"a": 4.573, "b": 13.414, "c": 10.255}, "sites": [["Ca", "2a", 0, 0, 0], ["Ca", "4d", 0, 0.3107, 0.0249], ["Au", "2a", 0, 0, 0.5165], ["Au", "2b", 0, 0.5, 0.1956], ["Au", "2b", 0, 0.5, 0.8361], ["Au", "4d", 0, 0.1288, 0.74], ["Au", "4d", 0, 0.3443, 0.6336], ["Sn", "4d", 0, 0.1258, 0.2853], ["Sn", "4d", 0, 0.3312, 0.3731]], "relaxed_in": "r²SCAN", "starting_structure": "a guess, made by putting other elements into another crystal's structure, and relaxing or resizing it with learned potentials"}, "ground_state": {"method": "r²SCAN", "program": "dft", "energy_above_hull_meV_per_atom": 22, "magnetic_order": "none"}, "notes_on_the_results": {"notes": ["By Löwdin's projections in the DFT code, Au2's d orbitals hold 9.71 electrons, and dxy + dx²−y² − (dxz + dyz)/2 − dz² is −0.01, with z along the axis of Vzz; Au4's d orbitals hold 9.69 electrons, and dxy + dx²−y² − (dxz + dyz)/2 − dz² is −0.05, with z along the axis of Vzz; Au5's d orbitals hold 9.69 electrons, and dxy + dx²−y² − (dxz + dyz)/2 − dz² is −0.06, with z along the axis of Vzz. These counts move charge from anions to cations, so they compare only between sites with like neighbours, and to about 0.03 electron. A positive imbalance makes Vzz more positive, but uneven p orbitals, which aren't counted, often outweigh it.", "The gradient at Au1, Au2, Au3, Au4 and Au5 is less sure than the known error says. Those of linear gold(I) were 11 to 38% too small, and those of square-planar gold(III) up to 1.9 mm/s off, most of all where the measured one is near zero.", "At Ca1, Ca2, Sn1 and Sn2, a coarser mesh of k-points may change the gradient by up to a quarter, or by 0.04 × 10²¹ V/m² where it is small.", "Where the asymmetry is near 1, Vzz's sign and axis say little."]}, "run_times": {"this_property": ["r²SCAN single point with electric field gradients (14 atoms, 675 k-points): 5.1 min on 4 vCPUs (Intel Xeon).", "r²SCAN single point with electric field gradients on a coarser k-mesh as a check (14 atoms, 288 k-points): 4.0 min on 4 vCPUs (Intel Xeon).", "r²SCAN single point (14 atoms, 288 k-points): 44 s on 16 vCPUs (Intel Xeon).", "Together these used 48 vCPU-minutes."]}}